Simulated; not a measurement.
{"formula": "Cu2MnCr3S8", "space_group": "Pmna", "property": "magnetic moments under pressure", "method": {"name": "r²SCAN, from cells of slightly less and more volume with the shape and atoms relaxed, at 0 K", "program": "dft", "known_error": "In our tests of r²SCAN on three strongly magnetic metals, the net moment's fall with pressure was within 12% of the measured one in two of them, but three times too small in YFe₂, and in 29 crystals whose d ln m/d ln V was 1 or more, another meta-GGA found no magnetic order in half, and typically differed by a factor of two in the rest."}, "notes": ["The remaining notes are on the crystal's structure and ground state.", "Without a U, r²SCAN can turn an insulating sulfide or selenide with moments into a metal, as r²SCAN did GaV₄S₈ in our tests, though most such metals had no gap in HSE06 either.", "r²SCAN can give a metal moments that are too large, or that the real one lacks, and can choose the wrong order."], "values": {"log_moment_slope_with_log_volume": 0.71, "hydrostatic_bulk_modulus_GPa": 96.0}, "structure": {"cell": {"a": 6.95, "b": 6.964, "c": 9.841}, "sites": [["Cu", "4h", 0, 0.2489, 0.3733], ["Mn", "2a", 0, 0, 0], ["Cr", "2d", 0, 0.5, 0], ["Cr", "4g", 0.25, 0.7504, 0.25], ["S", "4h", 0, 0.014, 0.7601], ["S", "4h", 0, 0.484, 0.7569], ["S", "8i", 0.2347, 0.2477, 0.993]], "relaxed_in": "r²SCAN", "starting_structure": "a guess, made by putting other elements into another crystal's structure, and relaxing or resizing it with learned potentials"}, "ground_state": {"method": "r²SCAN", "program": "dft", "energy_above_hull_meV_per_atom": 0, "magnetic_order": "ferromagnetic"}, "notes_on_the_results": {"notes": ["With 2% less and more volume (steps of 0.02 in ln V), and the shape and atoms relaxed, in the same magnetic order, the pressure changes by +2.01 and −1.83 GPa, which is a bulk modulus of 96.0 GPa. Each 1% of volume changes a by 0.33%, b by 0.34% and c by 0.33%.", "The integral of the spin density's size, which is 1.03 μB per atom, changes by −1.41% when squeezed and by +1.42% when stretched, so d ln m/d ln V is 0.71. The net moment changes by 0.000 and −0.001 μB per formula unit."]}, "run_times": {"this_property": ["r²SCAN relaxation in a fixed cell, 6 runs (28 atoms, 200 k-points, spin-polarised): from 87 s (1 step) to 4.2 min (4 steps) on 16 vCPUs (Intel Xeon), summing to 16 min."]}}